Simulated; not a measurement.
{"formula": "CaCoAs2", "space_group": "P4/nmm", "property": "Bader charges", "method": {"name": "r²SCAN, with Bader's analysis of the density", "program": "our DFT code", "known_error": "In our tests on over 100 crystals, our DFT code's and VASP's mean charges of an element differed by 0.01 e in the median, and by about 0.3 e at most, in perchlorates, where our DFT code's match a calculation with all the electrons."}, "notes": ["Sites are numbered by element in the order of the structure's list, and are given only where an element's atoms differ by 0.05 e or more.", "A Bader charge is not an oxidation state: in a salt it's usually smaller, and in an alloy it also counts how the atoms share the space.", "Our own script averages the atoms' charges, and gives any maximum of the density on a bond between two like atoms of a non-metal or metalloid to those atoms.", "Electrons between the atoms, as in an electride, count as an atom's unless the density has a maximum there.", "The remaining notes are on the crystal's structure and ground state.", "r²SCAN puts the magnetic metals Cr, Fe and Co too low in energy beside many of their compounds, so one that has been made can seem unstable, most of all where that element is among its competing phases.", "r²SCAN can give a metal moments that are too large, or that the real one lacks, and can choose the wrong order."], "caution": "The crystal's structure or ground state is in some doubt; see the notes after the results.", "values": {"mean_charges_e": {"Ca": 1.4, "Co": 0.06, "As": -0.73}, "charges_of_unlike_sites_e": {"As1": -0.65, "As2": -0.82}, "mean_basin_volumes_Å3": {"Ca": 13.4, "Co": 12.8, "As": 24.9}}, "structure": {"origin_choice": 2, "cell": {"a": 3.905, "c": 9.971}, "sites": [["Ca", "2c", 0.25, 0.25, 0.2655], ["Co", "2a", 0.75, 0.25, 0], ["As", "2b", 0.75, 0.25, 0.5], ["As", "2c", 0.25, 0.25, 0.8736]], "relaxed_in": "r²SCAN", "starting_structure": "a calculated one from the Alexandria database"}, "ground_state": {"method": "r²SCAN", "program": "our DFT code", "energy_above_hull_meV_per_atom": 58, "magnetic_order": "antiferromagnetic"}, "notes_on_the_results": {"notes": ["The remaining notes are on the crystal's structure and ground state.", "In its magnetic order, a distortion strains the crystal by up to 1.2%, which is averaged out in the structure that is given."]}, "run_times": {"this_property": ["Our DFT code, r²SCAN single point with Bader charges (16 atoms, 400 k-points, spin-polarised): 87 s on 16 vCPUs (AMD EPYC)."]}}